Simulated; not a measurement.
{"formula": "CuNiTeO6", "space_group": "P4_2nm", "property": "magnetocrystalline anisotropy and orbital moments", "method": {"name": "r²SCAN with spin–orbit coupling, by second variation with a local stand-in for r²SCAN's exchange–correlation kernel in the spins' response", "program": "dft", "known_error": "On 20 ferromagnetic metals in our tests, given their measured structures and orders, it had the measured easy direction for 15 and the anisotropy constant within a factor of two for 10, but another order can reverse its sign."}, "notes": ["The finest k-mesh has 1,728 points, with 108 empty bands and a smearing of 0.1 eV.", "An element's sites are numbered as they come in the structure.", "The remaining notes are on the crystal's structure and ground state.", "r²SCAN+U can choose the wrong magnetic order, or give one to a crystal that really has none."], "caution": "Some of these results are doubtful; see the notes after them.", "values": {"anisotropy_constant_MJ_per_m3": null}, "structure": {"cell": {"a": 4.531, "c": 8.925}, "sites": [["Cu", "2a", 0, 0, 0], ["Ni", "2a", 0, 0, 0.3333], ["Te", "2a", 0, 0, 0.6682], ["O", "4c", 0.1946, 0.1946, 0.8312], ["O", "4c", 0.1905, 0.1905, 0.4994], ["O", "4c", 0.1952, 0.1952, 0.1696]], "relaxed_in": "r²SCAN+U (U = 3 eV on Cu and 2.4 eV on Ni)", "starting_structure": "a calculated one from the Alexandria database"}, "ground_state": {"method": "r²SCAN+U", "program": "dft", "energy_above_hull_meV_per_atom": 102, "magnetic_order": "ferrimagnetic"}, "notes_on_the_results": {"notes": ["None of the figures below is given as a value, since r²SCAN loses the gap that the crystal has in its ground state.", "Spin–orbit coupling is added to the collinear state by second variation. In r²SCAN the spin moments within atomic spheres are Cu 0.96, Ni −0.70, O1 0.12, O2 0.12, O3 0.13 μB. This calculation leaves out the U, so its moments and gap differ from the ground state's. The net spin moment gives μ₀M = 0.13 T. The magnetic atoms are taken to be those of Cu and Ni.", "The spins come out lying in the plane at right angles to c. Along c they cost 0.062 meV per magnetic atom more, so K = −0.215 MJ/m³, to within about 0.029 from the k-points and their smearing.", "Orbital moments within atomic spheres, in second variation, with the spins along c and then along a, and positive where parallel to the atom's spin: Cu 0.063 and 0.064; Ni 0.033 and 0.026 μB.", "In the calculated order, spins are opposed in all of the Cu–Ni pairs at 2.97 Å and in all at 3.53 Å. The real crystal's pattern can be another.", "The remaining notes are on the crystal's structure and ground state.", "The crystal comes out as a metal with its U, which suits insulators: a U favours moments, and an order of charges or orbitals that would open a gap can be missed."]}, "run_times": {"this_property": ["r²SCAN single point with force-theorem magnetic anisotropy, 2 runs (18 atoms, 216 k-points, spin-polarised): 67 s and 2.8 min (1,728-point k-mesh for the non-self-consistent bands) on 16 vCPUs (AMD EPYC).", "pymatgen, Ewald sums of magnetic dipoles: 1 s on 4 vCPUs (AMD EPYC).", "Together these used 63 vCPU-minutes."]}}